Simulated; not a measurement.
{"formula": "GaAlF6", "space_group": "R-3", "property": "lattice thermal conductivity", "of": {"temperature_K": 600}, "method": {"name": "the phonons' Boltzmann equation with three-phonon, four-phonon and isotope scattering, and wave-like tunnelling between branches, on forces from r²SCAN", "program": "The DFT code, phono3py 4.13 and FourPhonon 1.3, with our own scripts for the force constants", "known_error": "In our test of r²SCAN near 300 K on 44 crystals that are bonded in three dimensions, it lay typically 13% above single crystals' measured values and 50% above polycrystals', and one in ten was off by a factor of 2."}, "notes": ["Ga and Al are ordered here on sites with like surroundings, over which a real sample may mix them at random. The conductivity is the ordered model's. Scattering by disorder is left out, so the disordered alloy's may be several times lower, above all where it mixes unlike masses.", "The conductivity is a mean over directions, for the perfect lattice as it is at 0 K, whether or not that survives to this temperature.", "The force constants were fitted to the forces in 170 randomly displaced supercells, with Born charges found by perturbation theory with r²SCAN.", "The strongest bonds set the cubic forces' share, which says little of a loosely held atom.", "The carriers' medians are weighted by the heat that each mode carries, and that of the free path needn't be the product of the other two. These medians follow whichever modes still carry the heat, so more scattering can raise them.", "Branches are counted from the lowest at each wavevector.", "The phonons' mesh has 1,089 wavevectors, and a listed mode's share of the heat is that of all its equivalent wavevectors together. The modes nearest Γ also stand for the longer waves that the mesh misses, so their shares, and those of the lowest frequencies, depend on the mesh.", "Tunnelling between branches is in the conductivity, and is left out of the shares of the heat and of the medians.", "Wavevectors q are in the reciprocal axes of the conventional cell.", "The remaining notes are on the crystal's structure and ground state.", "The gap of a halide in r²SCAN is typically 25 to 35% too narrow, by our tests."], "values": {"conductivity_W_per_m_K": 6.0, "conductivity_by_axis_W_per_m_K": {"a": 5.3, "b": 5.3, "c": 7.2}, "isotopically_pure_conductivity_W_per_m_K": 6.0, "conductivity_in_100_nm_grains_W_per_m_K": 5.1, "conductivity_by_axis_within_one_100_nm_grain_W_per_m_K": {"a": 4.6, "b": 4.6, "c": 6.0}, "frequency_below_which_heat_is_carried_in_100_nm_grains_cm-1": {"50%": 110, "90%": 338}, "percent_of_heat_by_the_lowest_three_branches_in_100_nm_grains": 70, "lattice_thermal_diffusivity_mm2_per_s": 1.7, "isochoric_heat_capacity_MJ_per_m3_K": 3.48, "heat_carriers": {"median_free_path_nm": 9.7, "median_speed_km_per_s": 3.3, "median_lifetime_ps": 2.6, "percent_of_heat_capacity_that_carries_half_the_heat": 2.2}, "frequency_below_which_heat_is_carried_cm-1": {"50%": 98, "90%": 311}, "percent_of_heat_by_frequency_cm-1": {"0 to 50": 20, "50 to 100": 32, "100 to 150": 22, "150 to 200": 7, "200 to 250": 6, "250 to 300": 3, "300 to 350": 3, "350 to 400": 1, "400 to 450": 2, "450 to 500": 2, "over 500": 4}, "percent_of_heat_by_branch": {"1": 31, "2": 27, "3": 17, "4": 2, "5": 3, "6": 2, "7 to 24": 18}, "modes_that_carry_the_most_heat": [{"branch": 2, "at": "q = (1/11, 0, 0)", "equivalent_wavevectors": 6, "frequency_cm-1": 30, "speed_km_per_s": 4.9, "lifetime_ps": 21, "percent_of_heat": 3.9}, {"branch": 1, "at": "q = (1/11, 0, 0)", "equivalent_wavevectors": 6, "frequency_cm-1": 27, "speed_km_per_s": 4.8, "lifetime_ps": 21, "percent_of_heat": 3.8}, {"branch": 3, "at": "q = (1/11, 0, 0)", "equivalent_wavevectors": 6, "frequency_cm-1": 40, "speed_km_per_s": 6.5, "lifetime_ps": 8.2, "percent_of_heat": 2.6}, {"branch": 2, "at": "q = (0, 1/11, 1/3)", "equivalent_wavevectors": 6, "frequency_cm-1": 42, "speed_km_per_s": 4.5, "lifetime_ps": 15, "percent_of_heat": 2.4}, {"branch": 3, "at": "q = (0, 0, 1/3)", "equivalent_wavevectors": 2, "frequency_cm-1": 56, "speed_km_per_s": 6.3, "lifetime_ps": 12, "percent_of_heat": 1.8}, {"branch": 1, "at": "q = (1/11, 0, 1/3)", "equivalent_wavevectors": 6, "frequency_cm-1": 34, "speed_km_per_s": 3.1, "lifetime_ps": 19, "percent_of_heat": 1.4}, {"branch": 1, "at": "q = (0, 1/11, 1/3)", "equivalent_wavevectors": 6, "frequency_cm-1": 37, "speed_km_per_s": 3.4, "lifetime_ps": 15, "percent_of_heat": 1.4}, {"branch": 3, "at": "q = (1/11, 0, 1/3)", "equivalent_wavevectors": 6, "frequency_cm-1": 68, "speed_km_per_s": 5.8, "lifetime_ps": 4.5, "percent_of_heat": 1.2}], "heat_capacity_weighted_anharmonic_linewidth_percent_of_frequency": 3.5, "cubic_forces_at_classical_thermal_displacements_percent_of_harmonic": 22, "four_phonon_percent_of_heat_carrying_phonons_scattering": 12, "tunnelling_percent_of_conductivity": 10}, "structure": {"cell": {"a": 4.903, "c": 12.792}, "sites": [["Ga", "3a", 0, 0, 0], ["Al", "3b", 0, 0, 0.5], ["F", "18f", 0.0082, 0.3986, 0.2481]], "relaxed_in": "r²SCAN", "starting_structure": "a calculated one from the Alexandria database"}, "ground_state": {"method": "r²SCAN", "program": "dft", "energy_above_hull_meV_per_atom": 4, "magnetic_order": "none"}, "notes_on_the_results": {"notes": ["The conductivity would be 13% higher without four-phonon scattering, and 1% lower in the relaxation-time approximation.", "Our own correction for the longest sound waves, which phono3py's mesh samples poorly, gives 8% of the conductivity.", "The grains' walls are taken to scatter every phonon. The conductivity in grains includes 0.62 W/(m K) of tunnelling, which was calculated again with the walls' scattering added to the modes' widths. The values by axis within one grain include tunnelling.", "Tunnelling isn't calculated again for the mean values without four-phonon scattering and with one isotope of each element, but is held at 0.62 W/(m K).", "By the fitted force constants, the lowest optical mode at Γ is 137 cm⁻¹, with 100% of its kinetic energy on F; and the lowest mode of the waves that double the cell, at q = (0, 1/2, 1), is 100 cm⁻¹, with 45% of its kinetic energy on F, 41% on Ga and 14% on Al. A mode can be low because its atoms are heavy, so these shares needn't show which atom is held most loosely.", "A separate calculation of its harmonic spectrum, by frozen waves, found no imaginary mode at its own wavevectors."]}, "run_times": {"this_property": ["Drawing of randomly displaced supercells: 2 s on 4 vCPUs (Intel Xeon).", "r²SCAN single point, 174 runs: from 6 s (24 atoms, 12 k-points) to 21 s (40 atoms, 12 k-points) on 4 vCPUs (AMD EPYC), summing to 36 min.", "r²SCAN DFPT permittivity and Born charges with their ground state (8 atoms, 100 k-points, further k-points of its own for the field's response): 11 s on 4 vCPUs (AMD EPYC).", "phono3py and FourPhonon, phonon Boltzmann transport with three-phonon scattering and randomly sampled four-phonon processes, after a fit of force constants to given forces (8 atoms, 1,089 three-phonon q-points): 2.9 min on 16 vCPUs (AMD EPYC).", "Together these used 3.2 vCPU-hours."]}}